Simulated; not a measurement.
{"formula": "Cs3YNp2Se6", "space_group": "C2/m", "property": "refractive index and optical absorption", "method": {"name": "r²SCAN+rVV10 by independent particles, moved to HSE06's gap, without excitons, local fields, phonons or spin–orbit coupling", "program": "dft", "known_error": "We have no test on magnets, and in our tests on 54 other crystals with direct gaps over 1.2 eV, it missed the refractive index measured below the gap by 3% on average."}, "notes": ["Spin–orbit coupling, which is left out, splits a partly filled f shell, and may change the gap and this spectrum markedly.", "The onsets share the error of HSE06's gap. We have no test on such magnets, and in our tests on four magnetic dioxides of actinides HSE06 missed the measured gap by 0.3 eV on average.", "Coordinates of k are in the reciprocal axes of the conventional cell.", "The remaining notes are on the crystal's structure and ground state.", "A partly filled 5f shell has several states in r²SCAN, and a calculation can end in one that is up to 0.1 eV per atom above the lowest, with another gap and another ranking of the magnetic orders.", "The ground state's moments on neptunium are the spins alone, without the orbital moments that spin–orbit coupling brings. The real moments on neptunium, and their order, may be quite different, or they may vanish.", "r²SCAN puts the filled 5f levels of neptunium too high and the empty ones too low, so the real gap may be much wider than r²SCAN's.", "With spin–orbit coupling a gap in r²SCAN+rVV10 is usually too narrow, so it needn't be nearer the real one than the gap without.", "r²SCAN+rVV10 can choose the wrong magnetic order, or give one to a crystal that really has none."], "caution": "Some of these results are doubtful; see the notes after them.", "structure": {"cell": {"a": 7.446, "b": 12.906, "c": 8.692, "beta": 106.71}, "sites": [["Cs", "2a", 0, 0, 0], ["Cs", "4g", 0, 0.3321, 0], ["Y", "2d", 0, 0.5, 0.5], ["Np", "4h", 0, 0.1663, 0.5], ["Se", "4i", 0.2361, 0, 0.6899], ["Se", "8j", 0.2264, 0.3367, 0.6891]], "relaxed_in": "r²SCAN+rVV10", "starting_structure": "a calculated one from the Alexandria database"}, "values": {"refractive_index_at_long_wavelengths": 2.33, "electronic_permittivity": 5.42, "refractive_index_at_589_nm": 2.62, "refractive_index_at_589_nm_by_polarisation": {"perpendicular to the ab plane": 2.34, "along a": 2.64, "along b": 2.86}, "birefringence_at_long_wavelengths": 0.238, "birefringence_at_589_nm": 0.52, "abbe_number": null, "onset_of_direct_absorption_at_1_per_μm_eV": 1.83, "onset_above_band_gap_eV": 0.27, "onset_of_direct_absorption_at_10_per_μm_eV": 2.3, "direct_absorption_at_589_nm_per_μm": 5.9, "efficiency_of_an_ideal_solar_cell_0.5_μm_thick_by_direct_absorption_percent": 21.7}, "ground_state": {"method": "r²SCAN+rVV10", "program": "dft", "energy_above_hull_meV_per_atom": 2, "magnetic_order": "ferromagnetic"}, "notes_on_the_results": {"notes": ["Every transition is moved up by 0.95 eV, which makes the least direct gap 1.79 eV, as in HSE06. The band gap in HSE06 is 1.56 eV, and without phonons nothing is absorbed between the two.", "The transition across r²SCAN+rVV10's least direct gap, at the zone-boundary point k = (0, 1, 0), is weak: its Kane energy 2|p|²/m is 0.70 eV, as a mean over polarisations. That is summed over the 2 transitions within about 0.03 eV of the lowest. The first transition at that point whose mean Kane energy is 1 eV or more lies 2.10 eV higher.", "Some polarisation reaches 1 per μm at 1.79 eV, and at 2.19 eV all of them do, a spread of 0.40 eV. The first polarisation lies along b and the last along c, 90° apart.", "Up to 9 eV, the mean ε₂, smoothed by 0.1 eV, has peaks of 2.3 at 2.4 eV, 5.3 at 5.2 eV and 7.6 at 7.7 eV.", "Light of 589 nm lies above the direct gap, so the index there is the real part of a complex one, which we haven't tested and which can change fast with the wavelength. The mean index doesn't rise from 656 nm to 486, where it is 2.70 and 2.34, so it has no Abbe number.", "Sunlight (AM1.5G) offers 27.0 mA/cm² above the band gap of 1.56 eV, of which a film 500 nm thick on a mirror, with no reflection at its front, absorbs 18.9 by direct transitions. With only the radiative loss of a perfect absorber with that gap, a film's efficiency would be 21.7%. That is as uncertain as the absorption near the edge.", "The shift exceeds the gap that it corrects, so the strength of the absorption near the edge is uncertain. Where that absorption is strong, the index is uncertain too, even at long wavelengths. In a magnet one shift for all transitions is crude, and those within an ion's own shell, which colour many such crystals, are missing. With Np, spin–orbit coupling could lower the edge by anything from almost nothing to about 1.2 eV, and no value from this spectrum is corrected for that. If p, d or f levels of Np form a band edge, spin–orbit coupling mixes them, which can brighten a weak or forbidden transition, though not one that parity forbids, and can shrink the spread between polarisations. r²SCAN+rVV10 misplaces the f levels of Np, so the transitions from or to them are unreliable.", "The remaining notes are on the crystal's structure and ground state.", "The gap depends on the magnetic order: on the k-points of the final runs in r²SCAN+rVV10, an order with opposed spins at +4.3 meV per Np has a gap about 0.3 eV wider than the given order's."]}, "run_times": {"this_property": ["HSE06 single point with band energies, with its SCF unconverged, 2 runs (12 atoms, 3×3×3 k-mesh, bands at 9 k-points, spin-polarised): 91 s to 2.4 min each on 16 vCPUs.", "PBEsol+U single point, 2 runs (12 atoms, 8 k-points, spin-polarised): 12 s to 2.2 min each on 4 vCPUs (Intel Xeon).", "PBEsol+U search for the lowest filling of the orbitals (12 atoms, 8 k-points, spin-polarised, light settings): 2.3 min on 4 vCPUs (Intel Xeon).", "HSE06 single point with band energies (12 atoms, 3×3×3 k-mesh, bands at 9 k-points, spin-polarised): 9.4 min on 16 vCPUs (Intel Xeon).", "r²SCAN+rVV10 single point with independent-particle optics, 2 runs (12 atoms, 96 k-points, spin-polarised): 9.5 min (1 k-point for the optics, 50 empty bands) and 41 min (98 empty bands, k·p interpolation between the k-points) on 16 vCPUs (Intel Xeon).", "Together these used 17 vCPU-hours."]}}